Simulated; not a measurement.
{"formula": "BaAl2Si2O8", "space_group": "P2_1/c", "property": "band gap under pressure", "method": {"name": "r²SCAN, from cells of slightly less and more volume with the shape and atoms relaxed, at 0 K", "program": "dft", "known_error": "In our tests of r²SCAN on nine mostly stiff crystals without moments, the gap's dE/d ln V was on average 1.0 eV from the measured one and its dE/dP 7 meV per GPa, though a soft crystal's error per GPa can be many times that."}, "notes": ["The remaining notes are on the crystal's structure and ground state.", "The gap in r²SCAN is typically 20 to 30% too narrow, by our tests."], "values": {"gap_slope_with_pressure_meV_per_GPa": 58.9, "gap_slope_with_log_volume_eV": -4.2, "least_direct_gap_slope_with_log_volume_eV": -4.08, "hydrostatic_bulk_modulus_GPa": 71.2}, "structure": {"cell": {"a": 8.588, "b": 9.606, "c": 9.078, "beta": 90.17}, "sites": [["Ba", "4e", 0.249, 0.0887, 0.1028], ["Al", "4e", 0.0724, 0.6932, 0.0638], ["Al", "4e", 0.4306, 0.0785, 0.7246], ["Si", "4e", 0.0628, 0.0834, 0.7321], ["Si", "4e", 0.4409, 0.6988, 0.0684], ["O", "4e", 0.0039, 0.5727, 0.1945], ["O", "4e", 0.0456, 0.6364, 0.6315], ["O", "4e", 0.0502, 0.1849, 0.5905], ["O", "4e", 0.2408, 0.0885, 0.794], ["O", "4e", 0.265, 0.6646, 0.0199], ["O", "4e", 0.4404, 0.1846, 0.57], ["O", "4e", 0.4558, 0.6407, 0.6278], ["O", "4e", 0.4993, 0.5903, 0.1962]], "relaxed_in": "r²SCAN", "starting_structure": "a measured one from the Crystallography Open Database"}, "ground_state": {"method": "r²SCAN", "program": "dft", "energy_above_hull_meV_per_atom": 0, "band_gap_eV": 5.57, "magnetic_order": "none"}, "notes_on_the_results": {"notes": ["With 2% less and more volume (steps of 0.02 in ln V), and the shape and atoms relaxed, the pressure changes by +1.47 and −1.38 GPa, which is a bulk modulus of 71.2 GPa. Each 1% of volume changes a by 0.22%, b by 0.24% and c by 0.54%, and the angles too.", "The r²SCAN gap changes by +83 meV when squeezed and by −84 meV when stretched, so dE/d ln V is −4.20 eV and dE/dP is 58.9 meV per GPa.", "The least direct gap changes by +81 meV when squeezed and by −82 meV when stretched, so its dE/d ln V is −4.08 eV and its dE/dP is 57.3 meV per GPa."]}, "run_times": {"this_property": ["r²SCAN relaxation in a fixed cell, 9 runs (52 atoms, 54 k-points): from 35 s (2 steps) to 61 s (5 steps) on 16 vCPUs (AMD EPYC), summing to 7.2 min.", "r²SCAN single point with band energies, 3 runs (52 atoms, 16 k-points, bands at 57 k-points): 35 to 39 s each on 16 vCPUs (AMD EPYC), summing to 1.9 min.", "Together these used 2.4 vCPU-hours."]}}